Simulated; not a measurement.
{"formula": "Ca4Cu2Ag5", "space_group": "P2/m", "property": "plasma frequency and Fermi velocity", "method": {"name": "r²SCAN", "program": "The DFT code and BoltzTraP2 26.3.1", "known_error": "In our tests on 28 metals, its plasma frequencies missed the measured ones by 13% in the median and were mostly too high, most of all in the magnets Fe and FeSn, at 1.7 and 2.6 times the measured."}, "notes": ["BoltzTraP2 interpolated the bands from 13344 irreducible k-points. The sums over the Fermi surface are at 300 K, without spin–orbit coupling. The plasma frequency is Drude's, unscreened. All electrons are taken to have one mean free path λ, which isn't calculated. Correlations that make electrons heavier are left out."], "values": {"plasma_frequency_eV": 4.44, "rms_fermi_velocity_1e5_m_per_s": 6.91, "resistivity_times_mean_free_path_1e-16_ohm_m2": 18.4, "lowest_plasma_frequency_eV": 4.06, "highest_plasma_frequency_eV": 4.75, "resistivity_times_mean_free_path_along_best_axis_1e-16_ohm_m2": 17.5, "resistivity_times_mean_free_path_along_worst_axis_1e-16_ohm_m2": 19.8}, "structure": {"cell": {"a": 7.098, "b": 4.193, "c": 8.365, "beta": 91.81}, "sites": [["Ca", "2m", 0.257, 0, 0.6011], ["Ca", "2m", 0.2812, 0, 0.1357], ["Cu", "2n", 0.4192, 0.5, 0.3744], ["Ag", "1b", 0, 0.5, 0], ["Ag", "2n", 0.0533, 0.5, 0.337], ["Ag", "2n", 0.3618, 0.5, 0.8682]], "relaxed_in": "r²SCAN", "starting_structure": "a calculated one from the Alexandria database"}, "ground_state": {"method": "r²SCAN", "program": "dft", "energy_above_hull_meV_per_atom": 58, "magnetic_order": "none"}, "notes_on_the_results": {"notes": ["The plasma frequency is 4.75 eV along b, 4.47 at 4° from the normal to the bc plane and 4.06 at 4° from c, with a root mean square of 4.44. On their own k-mesh, these sums have 0.36 states per eV and atom at the Fermi level.", "The resistivity times λ is 17.5 × 10⁻¹⁶ Ω m² along b, 18.1 at 8° from the normal to the bc plane and 19.8 at 8° from c, with a harmonic mean of 18.4."]}, "run_times": {"this_property": ["r²SCAN single point with band energies, 31 runs (11 atoms, 192 k-points): from 13 s (bands at 95 k-points) to 43 s (bands at 890 k-points) on 16 vCPUs (AMD EPYC), summing to 16 min.", "BoltzTraP2, band interpolation and Boltzmann transport, 4 runs (11 atoms, 8 bands): from 6 s (95 irreducible k-points) to 15 s (1,656 irreducible k-points) on 4 vCPUs (AMD EPYC), summing to 37 s.", "BoltzTraP2, band interpolation and Boltzmann transport, 2 runs (11 atoms, 8 bands): 56 s (4,608 irreducible k-points) and 9.3 min (13,344 irreducible k-points) on 32 vCPUs (AMD EPYC).", "Together these used 9.7 vCPU-hours."]}}